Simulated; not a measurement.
{"material": "I4/mcm Zr₂Ni(211) on I4₁/amd YSi₂(001)", "family": "joints between two conductors", "design": {"substrate": "YSi2", "film": "Zr2Ni", "fit": 1}, "method": "One abrupt interface between two stoichiometric slabs in vacuum, at 0 K, with the film strained to the substrate. Indices are on the axes of each space group's standard setting. Each crystal was relaxed beforehand in r²SCAN+rVV10 in VASP. The learned potential PET-MAD ranked its faces and endings, and with D3 chose the arrangement, and but for magnetic metals and some other magnets set the film's thinning and inner displacements and each slab's far face, which DFT holds as they are. r²SCAN+rVV10 in our DFT code (PAW, 480 eV, dipole correction) relaxed up to 6 Å on each side of the interface, and the same atoms of each slab alone, for up to three pairs of endings. The values are those of the pair with the highest work of separation less the cost of its two cuts, which is the potential's less what the bare slabs gain in DFT.", "check_against_measurements": {"summary": "The works were compared with published values for 30 pairs. The 6 pairs of solid elements, whose values rest on estimated surface energies, were 0.27 J/m² off (root mean square), but the 24 of a metal on a carbide, nitride or boride, mostly measured as liquid drops and then raised by 28% (the median by which the solid metals' calculated surface energies exceed their liquids' measured surface tensions), were 1.3 J/m² too high on average, and their differences hardly beat predicting none (1.15 against 1.26 J/m²). The work functions of 41 faces, nearly all of elements, were 0.31 eV off, and 0.11 eV too low on average. Works between other compounds, and the distance, are unchecked. About a fifth of the library was added after this comparison: most of its magnets, ordered alloys and semimetals, every crystal of over 24 atoms, and those with Pr, Nd or a noble gas.", "properties": {"work of separation": {"bar": "missed, with an error in a change of 1.18 J/m², against a bar of 0.45 and 1.44 for predicting no change", "least_change_taken_as_resolved": "1.45 J/m²"}, "contact potential": {"bar": "missed, with an error in a change of 0.41 eV, against a bar of 0.30 and 0.82 for predicting no change", "least_change_taken_as_resolved": "0.45 eV"}}}, "warnings": ["Nothing tests how far the two crystals would react in time, or whether this interface could be grown. Other faces, endings or oxygen contents can give very different values."], "caution": "Some of these results are doubtful; see the notes after them.", "substrate": {"formula": "YSi2", "space_group": "I4_1/amd", "lattice_lengths_A": [3.953, 3.953, 14.593], "face": "(001)", "cells_in_the_ending": 1, "outer_planes_before_relaxing": "Si, Y at 1.2 Å, Si at 2.4 Å", "on_the_relaxed_bare_face": "each element's outermost atom lies at a depth of 0.0 Å for Si and 1.1 Å for Y", "bare_work_function_eV": 4.52}, "film": {"formula": "Zr2Ni", "space_group": "I4/mcm", "lattice_lengths_A": [6.451, 6.451, 5.235], "face": "(211)", "cells_in_the_ending": 1, "outer_planes_before_relaxing": "Ni, ZrNi at 1.4 Å, Zr₂ at 1.9 Å, ZrNi at 2.4 Å", "on_the_relaxed_bare_face": "each element's outermost atom lies at a depth of 0.0 Å for Ni and 1.1 Å for Zr", "note": "The lattice lengths are the unstrained crystal's, and the bare levels the strained film's.", "bare_work_function_eV": 4.09}, "fit": "3 cells of Zr₂Ni(211) on 8 of YSi₂(001), with [11-3] along [2-10], in 125.0 Å² and 186 atoms; the film is strained by +0.2% and −3.6% in the plane and +2.2% along its normal", "values": {"work_of_separation_J_per_m2": 3.83, "shortest_distance_across_A": 2.19, "contact_potential_eV": -0.44}, "standard_errors": {"work_of_separation_J_per_m2": 0.09, "contact_potential_eV": 0.05}, "definitions": {"work_of_separation_J_per_m2": "The energy to part the interface into two relaxed slabs, with the film still strained.", "shortest_distance_across_A": "The shortest distance between an atom of the substrate and one of the film.", "contact_potential_eV": "The film's work function less the substrate's, on the bare faces that join.", "standard_errors": "Rough allowances for tied endings, a field in a slab, charge in r²SCAN's bands or a semimetal's gap on the k-mesh. They aren't statistical, and leave out the method's own error."}, "search": ["the learned potential PET-MAD, with D3's dispersion, relaxed 30 placings of 3 pairs of endings, and has a work of separation of 3.86 J/m² for this one", "YSi₂ ends, before relaxing and in one cell of its face, in Si, Y at 1.2 Å, Si at 2.4 Å", "Zr₂Ni ends, before relaxing and in one cell of its face, in Ni, ZrNi at 1.4 Å, Zr₂ at 1.9 Å, ZrNi at 2.4 Å"], "other_endings": ["in the same DFT with Zr₂Ni ending in ZrNi, Zr₂ at 0.6 Å, ZrNi at 1.2 Å, ZrNi at 2.6 Å, which ranks 0.02 J/m² behind: contact potential −0.54 eV and work of separation 3.65 J/m², with a bare work function of 3.98 eV for Zr₂Ni and Ni–Si nearest across (its joined cell's furthest atom, of Si, moved 1.99 Å; less sure, for a rearranged joined cell)", "in the same DFT with Zr₂Ni ending in Zr, Zr₂ at 0.4 Å, ZrNi at 0.9 Å, ZrNi at 2.4 Å, which ranks 0.39 J/m² behind: contact potential −0.84 eV and work of separation 3.44 J/m², with a bare work function of 3.68 eV for Zr₂Ni and Ni–Si nearest across (its joined cell's furthest atom, of Si, moved 2.67 Å; less sure, for a rearranged joined cell)", "another pair of endings ties with the first, in this ranking or in the potential's alone, so its values could have come first"], "bonding": "shortest distance across 2.19 Å (Ni–Si, the film's atom first); contacts within 1.17 times their covalent radii and 0.7 Å of both atoms' shortest: Ni–Si 12.8 per nm² at 2.19–2.63 Å, Zr–Si 15.2 per nm² at 2.57–3.05 Å, Ni–Y 4.0 per nm² at 2.79–2.94 Å", "structure": {"cell_A": [[3.953, 7.905, 0.0], [-11.858, 7.905, 0.0], [0.0, 0.0, 40.32]], "symbols": "Si Y Si Si Y Si Si Y Si Si Y Si Si Y Si Si Y Si Si Y Si Si Y Si Si Y Si Si Y Si Si Y Si Si Y Si Si Y Si Si Y Si Si Y Si Si Y Si Si Y Si Si Y Si Si Y Si Si Y Si Si Y Si Si Y Si Si Y Si Si Y Si Si Y Si Si Y Si Si Y Si Si Y Si Si Y Si Si Y Si Si Y Si Si Y Si Zr Zr Zr Zr Ni Ni Zr Zr Zr Zr Ni Ni Zr Zr Zr Zr Ni Ni Zr Zr Zr Zr Ni Ni Zr Zr Zr Zr Ni Ni Zr Zr Zr Zr Ni Ni Zr Zr Zr Zr Ni Ni Zr Zr Zr Zr Ni Ni Zr Zr Zr Zr Ni Ni Zr Zr Zr Zr Ni Ni Zr Zr Zr Zr Ni Ni Zr Zr Zr Zr Ni Ni Zr Zr Zr Zr Ni Ni Zr Zr Zr Zr Ni Ni Zr Zr Zr Zr Ni Ni", "substrate_atoms": 96, "positions_from_the_learned_potential_A": [[-5.93, 7.9, 7.19], [-7.9, 9.88, 8.29], [-5.93, 7.9, 9.48], [-5.93, 9.88, 10.73], [-7.91, 7.9, 11.92], [-5.93, 9.88, 13.04], [-7.91, 9.88, 14.29], [-5.96, 7.91, 15.41], [-7.89, 9.95, 16.65], [-7.88, 7.92, 17.81], [-5.94, 10.08, 19.08], [-3.0, 11.77, 20.92], [-5.93, 11.85, 7.19], [-7.9, 13.83, 8.29], [-5.93, 11.85, 9.48], [-5.93, 13.83, 10.73], [-7.91, 11.86, 11.92], [-5.93, 13.83, 13.04], [-7.91, 13.83, 14.29], [-5.9, 11.82, 15.42], [-7.89, 13.68, 16.62], [-7.94, 11.84, 18.08], [-5.92, 13.78, 18.96], [-7.76, 7.99, 20.19], [-1.97, 3.95, 7.19], [-3.95, 5.93, 8.29], [-1.97, 3.95, 9.48], [-1.97, 5.93, 10.73], [-3.95, 3.95, 11.92], [-1.98, 5.93, 13.04], [-3.95, 5.93, 14.29], [-1.99, 3.98, 15.44], [-3.99, 6.14, 16.71], [-3.94, 4.0, 17.81], [-1.97, 5.88, 18.8], [1.86, 7.95, 20.87], [-1.97, 7.9, 7.19], [-3.95, 9.88, 8.29], [-1.97, 7.9, 9.48], [-1.97, 9.88, 10.73], [-3.95, 7.9, 11.92], [-1.98, 9.88, 13.04], [-3.95, 9.88, 14.29], [-1.99, 7.92, 15.41], [-3.97, 9.68, 16.76], [-4.08, 7.93, 18.53], [-1.91, 9.98, 18.91], [-2.1, 3.82, 20.93], [-1.97, 11.85, 7.19], [-7.9, 5.93, 8.29], [-1.97, 11.85, 9.48], [-5.93, 5.93, 10.73], [-3.95, 11.86, 11.92], [-5.93, 5.93, 13.04], [-7.91, 5.93, 14.29], [-1.99, 11.85, 15.44], [-7.94, 5.9, 16.61], [-3.97, 11.81, 17.84], [-6.0, 5.82, 18.87], [-2.94, 7.94, 20.68], [-9.88, 7.9, 7.19], [0.0, 1.97, 8.29], [-9.88, 7.9, 9.48], [-9.88, 9.88, 10.73], [-7.91, 15.81, 11.92], [-9.88, 9.88, 13.04], [0.0, 1.98, 14.29], [-9.86, 7.9, 15.43], [0.05, 1.99, 16.57], [-7.88, 15.75, 17.64], [-9.88, 9.89, 18.93], [-7.91, 11.81, 20.79], [-9.88, 11.85, 7.19], [0.0, 5.93, 8.29], [-9.88, 11.85, 9.48], [1.98, 5.93, 10.73], [-0.0, 3.95, 11.92], [1.98, 5.93, 13.04], [0.0, 5.93, 14.29], [1.98, 3.96, 15.41], [0.03, 6.04, 16.62], [0.04, 3.98, 17.73], [1.97, 5.87, 18.92], [-11.82, 7.91, 19.92], [1.98, 7.9, 7.19], [0.0, 9.88, 8.29], [1.98, 7.9, 9.48], [-1.97, 1.97, 10.73], [-0.0, 7.9, 11.92], [-1.98, 1.98, 13.04], [0.0, 9.88, 14.29], [1.98, 7.9, 15.42], [-0.0, 9.87, 16.61], [-0.03, 7.93, 18.02], [-1.92, 1.97, 18.74], [0.04, 3.89, 20.08], [-1.66, 6.16, 33.13], [0.75, 8.24, 32.8], [-1.5, 2.86, 32.76], [-4.38, 5.02, 32.36], [-0.51, 0.6, 32.22], [-3.05, 6.77, 30.92], [-0.31, 10.46, 30.73], [-1.64, 4.51, 30.36], [-0.36, 7.22, 30.25], [-1.7, 1.36, 29.89], [-4.28, 4.98, 29.6], [-0.31, 3.16, 28.33], [-2.92, 6.82, 28.13], [-0.31, 8.84, 27.71], [-2.92, 3.61, 27.67], [-5.59, 5.62, 27.27], [-1.62, 1.36, 27.04], [1.05, 7.47, 25.82], [-0.23, 3.19, 25.46], [-2.94, 5.2, 25.06], [3.71, 7.98, 25.03], [-2.97, 2.1, 24.62], [-5.55, 5.6, 24.4], [-1.51, 3.77, 23.15], [1.09, 7.5, 23.27], [-0.19, 1.69, 22.12], [-4.35, 4.39, 22.23], [-1.43, 6.18, 22.14], [0.93, 9.88, 21.7], [-0.36, 8.01, 20.33], [-6.93, 6.16, 33.13], [-4.52, 8.24, 32.8], [-2.82, 10.76, 32.76], [-5.69, 12.92, 32.36], [-1.83, 8.5, 32.22], [-8.32, 6.77, 30.92], [-5.58, 10.46, 30.73], [-2.96, 12.41, 30.36], [-5.63, 7.22, 30.25], [-3.02, 9.27, 29.89], [-5.6, 12.89, 29.6], [-1.63, 11.07, 28.33], [-8.2, 6.82, 28.13], [-5.58, 8.84, 27.71], [-4.24, 11.51, 27.67], [-6.91, 13.53, 27.27], [-2.93, 9.27, 27.04], [-4.23, 7.43, 25.78], [-1.59, 11.09, 25.5], [-4.25, 13.09, 25.13], [-1.59, 7.86, 25.1], [-4.25, 9.91, 24.63], [-6.81, 13.55, 24.44], [-2.87, 11.71, 23.2], [-4.16, 7.45, 23.06], [-1.57, 9.45, 22.49], [-5.46, 12.19, 22.28], [-6.98, 6.27, 22.16], [-4.11, 9.88, 21.6], [-5.35, 7.87, 20.64], [-8.25, 14.06, 33.13], [-9.79, 8.24, 32.8], [-8.09, 10.76, 32.76], [0.89, 5.02, 32.36], [-7.1, 8.5, 32.22], [2.22, 6.77, 30.92], [1.01, 2.56, 30.73], [-8.23, 12.41, 30.36], [-6.95, 15.12, 30.25], [-8.29, 9.27, 29.89], [0.99, 4.98, 29.6], [-6.9, 11.07, 28.33], [2.35, 6.82, 28.13], [-10.85, 8.84, 27.71], [-9.51, 11.51, 27.67], [-0.32, 5.62, 27.27], [-8.2, 9.27, 27.04], [-9.5, 7.48, 25.83], [-6.81, 11.08, 25.5], [2.43, 5.23, 25.14], [-6.81, 7.88, 25.1], [-9.48, 10.01, 24.67], [-0.21, 5.57, 24.43], [-7.99, 11.77, 23.17], [-9.41, 7.56, 23.28], [-6.78, 9.46, 22.44], [1.41, 4.34, 22.34], [-8.06, 14.22, 22.11], [-9.18, 10.03, 21.76], [-9.87, 7.82, 20.95]], "relaxed_positions_A": [[-5.93, 7.9, 7.19], [-7.9, 9.88, 8.29], [-5.93, 7.9, 9.48], [-5.93, 9.88, 10.73], [-7.91, 7.9, 11.92], [-5.93, 9.88, 13.04], [-7.91, 9.88, 14.29], [-5.94, 7.92, 15.44], [-7.87, 9.96, 16.66], [-7.85, 7.91, 17.83], [-5.93, 10.05, 19.07], [-3.03, 11.76, 20.91], [-5.93, 11.85, 7.19], [-7.9, 13.83, 8.29], [-5.93, 11.85, 9.48], [-5.93, 13.83, 10.73], [-7.91, 11.86, 11.92], [-5.93, 13.83, 13.04], [-7.91, 13.83, 14.29], [-5.91, 11.83, 15.44], [-7.88, 13.66, 16.63], [-7.91, 11.84, 18.11], [-5.88, 13.8, 18.91], [-7.77, 8.0, 20.22], [-1.97, 3.95, 7.19], [-3.95, 5.93, 8.29], [-1.97, 3.95, 9.48], [-1.97, 5.93, 10.73], [-3.95, 3.95, 11.92], [-1.98, 5.93, 13.04], [-3.95, 5.93, 14.29], [-1.98, 3.98, 15.43], [-3.98, 6.19, 16.75], [-3.95, 4.01, 17.79], [-1.96, 5.88, 18.8], [1.89, 7.95, 20.88], [-1.97, 7.9, 7.19], [-3.95, 9.88, 8.29], [-1.97, 7.9, 9.48], [-1.97, 9.88, 10.73], [-3.95, 7.9, 11.92], [-1.98, 9.88, 13.04], [-3.95, 9.88, 14.29], [-1.98, 7.92, 15.44], [-3.96, 9.62, 16.82], [-4.07, 7.9, 18.64], [-1.92, 9.97, 18.91], [-2.08, 3.78, 20.98], [-1.97, 11.85, 7.19], [-7.9, 5.93, 8.29], [-1.97, 11.85, 9.48], [-5.93, 5.93, 10.73], [-3.95, 11.86, 11.92], [-5.93, 5.93, 13.04], [-7.91, 5.93, 14.29], [-1.98, 11.85, 15.43], [-7.91, 5.88, 16.61], [-3.96, 11.79, 17.82], [-6.01, 5.81, 18.85], [-2.94, 7.94, 20.75], [-9.88, 7.9, 7.19], [0.0, 1.97, 8.29], [-9.88, 7.9, 9.48], [-9.88, 9.88, 10.73], [-7.91, 15.81, 11.92], [-9.88, 9.88, 13.04], [0.0, 1.98, 14.29], [-9.84, 7.89, 15.45], [0.06, 1.97, 16.57], [-7.88, 15.74, 17.65], [-9.87, 9.87, 18.92], [-7.9, 11.8, 20.81], [-9.88, 11.85, 7.19], [0.0, 5.93, 8.29], [-9.88, 11.85, 9.48], [1.98, 5.93, 10.73], [0.0, 3.95, 11.92], [1.98, 5.93, 13.04], [0.0, 5.93, 14.29], [1.99, 3.96, 15.43], [0.01, 6.03, 16.63], [0.04, 3.97, 17.73], [1.98, 5.88, 18.89], [-11.79, 7.89, 19.95], [1.98, 7.9, 7.19], [0.0, 9.88, 8.29], [1.98, 7.9, 9.48], [-1.97, 1.97, 10.73], [0.0, 7.9, 11.92], [-1.98, 1.98, 13.04], [0.0, 9.88, 14.29], [1.97, 7.9, 15.44], [0.0, 9.87, 16.62], [-0.04, 7.93, 18.06], [-1.91, 1.97, 18.74], [0.03, 3.89, 20.08], [-1.67, 6.2, 33.17], [0.75, 8.28, 32.84], [-1.51, 2.9, 32.8], [-4.38, 5.06, 32.4], [-0.52, 0.64, 32.26], [-3.06, 6.81, 30.96], [-0.32, 10.5, 30.77], [-1.65, 4.55, 30.4], [-0.37, 7.26, 30.29], [-1.7, 1.4, 29.93], [-4.29, 5.02, 29.64], [-0.32, 3.2, 28.37], [-2.93, 6.86, 28.17], [-0.32, 8.88, 27.75], [-2.93, 3.65, 27.7], [-5.6, 5.67, 27.31], [-1.62, 1.4, 27.08], [1.05, 7.49, 25.85], [-0.24, 3.22, 25.51], [-2.94, 5.2, 25.1], [3.68, 8.01, 25.08], [-3.0, 2.12, 24.68], [-5.57, 5.63, 24.46], [-1.48, 3.74, 23.2], [1.08, 7.51, 23.28], [-0.16, 1.67, 22.16], [-4.35, 4.41, 22.27], [-1.47, 6.16, 22.21], [0.91, 9.86, 21.71], [-0.34, 7.99, 20.39], [-6.94, 6.2, 33.17], [-4.52, 8.28, 32.84], [-2.83, 10.8, 32.8], [-5.7, 12.96, 32.4], [-1.83, 8.54, 32.26], [-8.33, 6.81, 30.96], [-5.59, 10.5, 30.77], [-2.96, 12.46, 30.4], [-5.64, 7.26, 30.29], [-3.02, 9.31, 29.93], [-5.61, 12.93, 29.64], [-1.64, 11.11, 28.37], [-8.2, 6.86, 28.17], [-5.59, 8.88, 27.75], [-4.25, 11.55, 27.7], [-6.92, 13.57, 27.31], [-2.94, 9.31, 27.08], [-4.23, 7.45, 25.81], [-1.61, 11.13, 25.52], [-4.26, 13.11, 25.17], [-1.59, 7.9, 25.15], [-4.29, 9.94, 24.71], [-6.83, 13.59, 24.5], [-2.89, 11.71, 23.23], [-4.19, 7.46, 23.12], [-1.56, 9.44, 22.54], [-5.47, 12.19, 22.33], [-7.04, 6.26, 22.2], [-4.11, 9.88, 21.64], [-5.36, 7.85, 20.72], [-8.26, 14.1, 33.17], [-9.79, 8.28, 32.84], [-8.1, 10.8, 32.8], [0.89, 5.06, 32.4], [-7.1, 8.54, 32.26], [2.21, 6.81, 30.96], [1.0, 2.6, 30.77], [-8.23, 12.46, 30.4], [-6.96, 15.16, 30.29], [-8.29, 9.31, 29.93], [0.98, 5.02, 29.64], [-6.91, 11.11, 28.37], [2.34, 6.86, 28.17], [-10.86, 8.88, 27.75], [-9.52, 11.55, 27.7], [-0.33, 5.67, 27.31], [-8.21, 9.31, 27.08], [-9.51, 7.5, 25.88], [-6.82, 11.12, 25.53], [2.39, 5.24, 25.17], [-6.83, 7.92, 25.15], [-9.51, 10.04, 24.72], [-0.22, 5.58, 24.46], [-7.98, 11.77, 23.23], [-9.43, 7.61, 23.34], [-6.75, 9.46, 22.49], [1.42, 4.34, 22.31], [-8.05, 14.21, 22.16], [-9.16, 10.01, 21.78], [-9.85, 7.76, 20.98]], "largest_force_eV_per_A": 0.039}, "notes_on_the_results": {"warnings": ["The joined cell has rearranged, moving an atom of Si in YSi₂ by 2.0 Å, and another search could end elsewhere.", "The crystals have begun to react or mix, and the values include that. These atoms have lost at least half of their shortest bonds to their own crystal, and are bonded to the other: 1 Si of YSi₂ (from Si to Ni)."]}, "run_times": ["structure search with the learned potential PET-MAD and D3 (186 atoms): 341 s on 16 vCPUs (AMD EPYC).", "r²SCAN+rVV10 relaxation of a slab in our DFT code, 7 runs (90 to 186 atoms): 61 to 640 s each on 16 vCPUs (AMD EPYC, Intel Xeon).", "r²SCAN+rVV10 single point of a slab in our DFT code, 7 runs (90 to 186 atoms): 57 to 473 s each on 16 vCPUs (AMD EPYC)."]}